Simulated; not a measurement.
{"formula": "BaIr4S8", "space_group": "C2/m", "property": "Seebeck coefficient against doping and temperature", "of": {"carriers": "holes"}, "method": {"name": "Boltzmann equation at a constant relaxation time, on HSE06's bands with spin–orbit coupling, as our own script fitted them to its levels and r²SCAN's", "program": "The DFT code and BoltzTraP2 26.3.1", "known_error": "In our only tests with gaps over 1 eV in r²SCAN, on three oxides and TiCoSb, whose gaps reach 2.2 eV, it fell short of all 14 measured coefficients, typically by a third. Our checks add no k-points between the lines that a note describes, so a value can occasionally be off by several times what they show, above all where many bands cross near an edge, as in a supercell."}, "notes": ["Each mass is that of one parabolic band with as many holes and the same conductivity or Seebeck coefficient.", "The values without an axis are for grains of all orientations side by side. In so low a symmetry the axes are the conductivity's principal ones, which are found anew at each doping and temperature.", "While one sign of carrier conducts, the coefficient depends on how the relaxation time changes with energy, and not on its length. The second set of values has scattering in proportion to the density of states, which in doped crystals missed measurements by more, nearly always falling short, and sometimes had the wrong sign.", "Doping only moves the Fermi level in the static crystal's bands, which is crude at 10²¹ per cm³. Phonon drag and polarons are left out, and whether the crystal can be so doped or so heated isn't calculated.", "The remaining notes are on the crystal's structure and ground state.", "The gap in r²SCAN is typically 20 to 30% too narrow, by our tests."], "caution": "Some of these results are doubtful; see the notes after them.", "values": {"net_doping_per_cm3": [1e+18, 1e+19, 1e+20, 1e+21], "seebeck_coefficient_microvolt_per_K": {"300 K": [607, 411, 232, 87], "600 K": [721, 523, 327, 146], "900 K": [779, 582, 385, 199]}, "seebeck_coefficient_with_scattering_by_density_of_states_microvolt_per_K": {"300 K": [492, 296, 115, 26], "600 K": [626, 428, 235, 84], "900 K": [700, 503, 308, 138]}, "seebeck_coefficient_by_axis_microvolt_per_K": {"best conducting": {"300 K": [600, 404, 222, 62], "600 K": [693, 495, 298, 108], "900 K": [743, 545, 348, 239]}, "second": {"300 K": [647, 452, 276, 135], "600 K": [778, 580, 384, 197], "900 K": [828, 631, 433, 158]}, "third": {"300 K": [576, 381, 208, 81], "600 K": [698, 500, 306, 125], "900 K": [757, 562, 366, 181]}}, "conductivity_over_relaxation_time_1e18_per_ohm_m_s": {"300 K": [0.014, 0.14, 1.2, 7.8], "600 K": [0.0079, 0.079, 0.76, 6.1], "900 K": [0.0061, 0.061, 0.6, 5.3]}, "conductivity_over_relaxation_time_by_axis_1e18_per_ohm_m_s": {"best conducting": {"300 K": [0.026, 0.26, 2.3, 13], "600 K": [0.013, 0.13, 1.3, 8.8], "900 K": [0.0087, 0.087, 0.85, 7.5]}, "second": {"300 K": [0.0086, 0.086, 0.81, 7.3], "600 K": [0.0076, 0.076, 0.75, 7.4], "900 K": [0.0075, 0.075, 0.75, 6.8]}, "third": {"300 K": [0.0062, 0.06, 0.5, 2.8], "600 K": [0.0029, 0.029, 0.28, 2.0], "900 K": [0.002, 0.02, 0.2, 1.6]}}, "undoped_seebeck_coefficient_microvolt_per_K": {"900 K": -8}, "undoped_seebeck_coefficient_with_scattering_by_density_of_states_microvolt_per_K": {"900 K": null}, "undoped_seebeck_coefficient_by_axis_microvolt_per_K": {"best conducting": {"900 K": 46}, "second": {"900 K": 168}, "third": {"900 K": -475}}, "undoped_conductivity_over_relaxation_time_1e18_per_ohm_m_s": {"900 K": 0.00032}, "undoped_conductivity_over_relaxation_time_by_axis_1e18_per_ohm_m_s": {"best conducting": {"900 K": 0.00039}, "second": {"900 K": 0.00039}, "third": {"900 K": 0.00019}}, "undoped_carriers_of_each_sign_per_cm3": {"900 K": 2.6e+16}, "fermi_level_below_the_valence_band_top_eV": {"300 K": [-0.11, -0.05, 0.01, 0.1], "600 K": [-0.31, -0.19, -0.07, 0.07], "900 K": [-0.52, -0.34, -0.16, 0.03]}, "conductivity_mass_in_electron_masses": {"300 K": [2.1, 2.1, 2.3, 3.6], "600 K": [3.6, 3.6, 3.7, 4.6], "900 K": [4.6, 4.6, 4.7, 5.3]}, "seebeck_mass_in_electron_masses": {"300 K": [2.4, 2.4, 2.7, 3.0], "600 K": [2.9, 2.9, 2.9, 2.9], "900 K": [3.1, 3.1, 3.1, 3.2]}, "highest_power_factor_over_relaxation_time_1e10_W_per_m_K2_s": {"300 K": 8.2, "600 K": 13, "900 K": 21}, "doping_at_that_power_factor_per_cm3": {"300 K": 4e+20, "600 K": 7e+20, "900 K": 1e+21}, "seebeck_coefficient_at_that_power_factor_microvolt_per_K": {"300 K": 149, "600 K": 177, "900 K": 199}, "gap_of_these_bands_eV": 1.61}, "structure": {"cell": {"a": 15.326, "b": 3.638, "c": 11.002, "beta": 128.4}, "sites": [["Ba", "2a", 0, 0, 0], ["Ir", "4i", 0.1324, 0, 0.4658], ["Ir", "4i", 0.3357, 0, 0.1819], ["S", "4i", 0.0477, 0, 0.761], ["S", "4i", 0.2954, 0, 0.9309], ["S", "4i", 0.3341, 0, 0.6493], ["S", "4i", 0.3949, 0, 0.4291]], "relaxed_in": "r²SCAN", "starting_structure": "a calculated one from the Alexandria database"}, "ground_state": {"method": "r²SCAN", "program": "dft", "energy_above_hull_meV_per_atom": 0, "magnetic_order": "none"}, "notes_on_the_results": {"notes": ["The bands are r²SCAN's, corrected by a fit to HSE06's own levels at 41 k-points. Near the edges the fit misses a point that is left out of it by about 8 meV, on average.", "The bands have a gap of 1.61 eV, against a gap of 1.06 eV in r²SCAN with spin–orbit coupling.", "Within 0.3 eV of their top, the valence bands have maxima at the zone-boundary point k = (0, 0, 0.5) (one valley) and at a point near k = (0.99, 0.19, 0) (2 valleys, 0.25 eV lower). Here k is in the reciprocal axes of the conventional cell. Valleys with a barrier of under 15 meV between them count as one. Where two bands cross, the interpolation can make the crossing look like a valley.", "The sums count the calculated bands' states within 1.2 eV of the band edges, with BoltzTraP2's limit on the Fermi function's argument (fd._FD_XMAX) set to 60. For the second set, our script finds the mean squared velocity at each energy in bins of 0.005 meV, on up to eight randomly shifted k-meshes.", "BoltzTraP2 interpolated the bands from 476 k-points that symmetry leaves distinct, and misses further points near the edges by about 1 meV. The crystal's lattice planes lie up to 8.6 Å apart, so each k-point near a band edge was put on a line of 12 across the zone, at right angles to those planes. As a check, the sums were repeated with lines of half as many, and with a Fourier series that is smoother from one line to the next, each time with other random shifts. That changes the given tables of Seebeck coefficients and conductivities by 4% or less, with a coefficient's size taken as at least 86 μV/K and at most 500. Any that it changes by over 5%, or doesn't give, is null, as is an axis's coefficient wherever its conductivity is. So is any mass or power factor that rests on one, or itself changes by over 10%, or whose best doping isn't settled.", "The undoped values hang on the gap, and the coefficient above all on the assumption that electrons and holes have the same relaxation time. At 900 K they hold only for a perfect crystal, since a real one's defects can outnumber so few carriers. At 300 and 600 K so few carriers cross the gap that they aren't given.", "The highest power factor is sought among the dopings of 10¹⁷ to 10²¹ per cm³ that give the coefficient the carriers' own sign, and leave the Fermi level within 0.5 eV of the gap. At 900 K it is still rising at one of those limits."]}, "run_times": {"this_property": ["r²SCAN+SOC single point with band energies, 5 runs (13 atoms, 48 k-points): from 9 s (bands at 11 k-points) to 35 s (bands at 73 k-points) on 16 vCPUs (AMD EPYC), summing to 1.8 min.", "Gaussian-process model of a hybrid's correction to the bands, 3 runs: 1 to 2 s each on 4 vCPUs (AMD EPYC), summing to 5 s.", "HSE06+SOC single point with band energies, 2 runs (13 atoms, 24 k-points, light settings): 89 s (bands at 12 k-points) and 2.4 min (bands at 18 k-points) on 16 vCPUs (AMD EPYC).", "r²SCAN+SOC single point with band energies, 3 runs (13 atoms, 48 k-points, bands at 108 k-points): 68 to 91 s each on 16 vCPUs (Intel Xeon), summing to 4.0 min.", "BoltzTraP2, band interpolation and Boltzmann transport, 3 runs (13 atoms, 11 bands): from 10 s (242 irreducible k-points) to 13 s (476 irreducible k-points) on 4 vCPUs (AMD EPYC), summing to 34 s.", "BoltzTraP2, band interpolation and search for valleys (13 atoms, 11 bands, 158 irreducible k-points): 2 s on 4 vCPUs (AMD EPYC).", "Together these used 2.6 vCPU-hours."]}}